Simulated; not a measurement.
{"formula": "W2MoSe2S4", "space_group": "P-6m2", "property": "point defect", "of": {"defect": "N on S's site", "site": ["S", "2h", "1/3", "2/3", 0.4058]}, "method": {"name": "DD-RSH-CAM supercell at one k-point, with the atoms held where r²SCAN+rVV10 left them after a search in PBEsol, and corrected for its size", "program": "VASP 6.6.1, with our DFT code for the band gap and the permittivities, and pydefect 0.10.1 for the correction", "known_error": "Four deep acceptors' levels were 0.4 to 1.2 eV deeper than measured."}, "notes": ["Only the nearest neighbours are listed, so longer bonds may be left out.", "The remaining notes are on the crystal's structure and ground state.", "The gap in r²SCAN+rVV10 is typically 20 to 30% too narrow, by our tests."], "caution": "Some of these results are doubtful; see the notes after them.", "structure": {"cell": {"a": 3.21, "c": 19.655}, "sites": [["W", "2g", 0, 0, 0.327], ["Mo", "1c", "1/3", "2/3", 0], ["Se", "2g", 0, 0, 0.086], ["S", "2h", "1/3", "2/3", 0.2481], ["S", "2h", "1/3", "2/3", 0.4058]], "relaxed_in": "r²SCAN+rVV10", "starting_structure": "a calculated one from the Alexandria database"}, "values": {"host_band_gap_eV": 1.56, "stable_charges": [0, -1], "transition_levels": [{"charges": "0/-1", "above_valence_band_eV": null, "below_conduction_band_eV": null}]}, "ground_state": {"method": "r²SCAN+rVV10", "program": "our DFT code", "energy_above_hull_meV_per_atom": 20, "magnetic_order": "none"}, "notes_on_the_results": {"notes": ["Charges from +1 to −1 were calculated, in a supercell of 81 atoms whose images lie 9.6 Å apart. There, at one mean-value k-point, away from Γ, VASP relaxed eight defect structures with PBEsol, and then, with r²SCAN+rVV10, the best at each charge that the defect held. A relaxation stops, often at its first step in the second functional, once it is predicted to gain under 4 meV more in the first or 8 meV in the second, and that gain is counted. One that runs out of steps may have up to 50 meV left. The size correction (after Kumagai and Oba) uses a static permittivity of 5.1 to 14.0 by axis. Of two sites it is on the one that is lowest at a charge of −1, by 0.02 eV in PBEsol. Its other charges were started only there, and on another site its levels may differ.", "VASP then ran DD-RSH-CAM on two of the defect's structures and on the perfect cell, with the atoms held. Those are the states that were stable in r²SCAN or might become so, and the hybrid hasn't tested any other charge. The valence-band top is the perfect cell's highest level, moved by r²SCAN's step from its k-point to the true top, and the gap of 1.6 eV is DD-RSH-CAM's by our DFT code. These values leave out spin–orbit coupling, which narrows the ground state's gap by 0.05 eV. DD-RSH-CAM's share of exact exchange falls from 100% at short range to 9% at long range, which is the inverse of the crystal's electronic permittivity, and is half way between at 0.4 Å. Where a band edge is made of d levels whose shell isn't full, DD-RSH-CAM's gap can be far too wide: by 1 to 3 eV in the monoxides from MnO to NiO (Liu et al., 2020, J. Phys.: Condens. Matter 32, 015502). In our tests it is 0.7 eV too wide in TiO₂, whose shell is empty, and in LiCoO₂, whose cobalt has no moment, it is 6.5 eV where HSE06 gives 4.2.", "A carrier that is widely spread in r²SCAN isn't shown to be localised in the hybrid. In so small a cell its exchange with itself and the size correction then make its level too deep, so that isn't settled. In our tests such acceptors came out 0.15 to 0.35 eV deeper than measured.", "As the Fermi level rises through the gap, the defect's charge goes from 0 to −1. (0/−1) isn't settled, and came out 0.73 eV above the valence-band top and 0.83 eV below the conduction-band bottom. No positive state was found to be stable in the gap.", "Counting from the valence-band top, the study from r²SCAN+rVV10's energies, in HSE06's gap of 1.5 eV, has (0/−1) at 0.34 eV. That puts (0/−1) 1.14 eV below HSE06's conduction-band bottom.", "At a charge of −1, it has 3 W at 2.04 Å, where S had 3 W at 2.42 Å, and lies 0.5 Å off the site. At a charge of 0, with one unpaired electron and 65% of the atoms' spin on one N and three W, it has 3 W at 2.03 Å, where S had 3 W at 2.42 Å, and lies 0.5 Å off the site."]}, "run_times": {"this_property": ["Our DFT code, r²SCAN DFPT permittivity and Born charges with their ground state (9 atoms, 200 k-points, further k-points of its own for the field's response): 25 s on 16 vCPUs (AMD EPYC).", "Our DFT code, RPA@r²SCAN dielectric matrix at one q-point with its ground state (9 atoms, 9 k-points, 732 empty bands, 150 eV screening cutoff): 23 s on 16 vCPUs (Intel Xeon).", "Our DFT code, DD-RSH-CAM single point (9 atoms, 162 k-points): 38 s on 16 vCPUs (AMD EPYC).", "Our DFT code, DD-RSH-CAM's screened stand-in single point with band energies (9 atoms, 162 k-points, bands at 1 k-point): 2.7 min on 16 vCPUs (Intel Xeon).", "Our DFT code, r²SCAN single point, 2 runs (9 atoms): 16 s (98 k-points) and 18 s (288 k-points) on 4 vCPUs (AMD EPYC).", "Our DFT code, r²SCAN single point with band energies, 3 runs (9 atoms, 98 k-points): from 13 s (bands at 28 k-points) to 22 s (bands at 67 k-points) on 4 vCPUs (AMD EPYC), summing to 48 s.", "Our DFT code, HSE06 single point with band energies (9 atoms, 162 k-points, bands at 1 k-point): 62 s on 16 vCPUs (Intel Xeon).", "Our DFT code, r²SCAN single point with band energies (9 atoms, 162 k-points, bands at 4 k-points): 8 s on 4 vCPUs (Intel Xeon).", "Our DFT code, r²SCAN DFPT Γ-point phonons, permittivity and Born charges with their ground state (9 atoms, 200 k-points, further k-points of its own for the field's response): 52 s on 16 vCPUs (Intel Xeon).", "pydefect, finite-size charge corrections, 16 runs: 2 to 6 s each on 4 vCPUs (AMD EPYC), summing to 55 s.", "Its runs, timed or not, include those on the perfect crystal, and the semilocal search for the defect's structures."]}}